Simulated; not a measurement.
{"formula": "GaRh2O6", "space_group": "P4_2/mnm", "property": "magnetic ground state among collinear orders", "method": {"name": "r²SCAN", "program": "dft", "known_error": "On oxides and halides that come out as metals without a U in our tests, it told rightly whether a magnet has a net moment or is an antiferromagnet in 25 of 44, and gave moments to 32 of 38 that have no magnetic order. Its competing phases and elements may have used any of our builds. Put on one zero, their energies agreed within 0.13 meV per atom in nine of ten, but about one magnetic run in fifty ended in another state."}, "notes": ["The moments are spins alone, and a site's is that within a sphere whose radius is about 0.4 of its atom's shortest bond. That holds only a third to three quarters of a 4d or 5d ion's spin.", "A label such as O1 counts that element's sites, in the structure's order.", "Without a U, r²SCAN can turn an insulating oxide or halide with moments into a metal.", "r²SCAN can give a metal moments that are too large, or that the real one lacks, and can choose the wrong order."], "caution": "Some of these results are doubtful; see the notes after them.", "structure": {"cell": {"a": 4.483, "c": 9.175}, "sites": [["Ga", "2a", 0, 0, 0], ["Rh", "4e", 0, 0, 0.3322], ["O", "4f", 0.3071, 0.3071, 0], ["O", "8j", 0.3047, 0.3047, 0.3343]], "relaxed_in": "r²SCAN", "starting_structure": "a calculated one from the Alexandria database"}, "values": {"magnetic_order": "antiferromagnetic", "kind_of_order_is_decided_in_this_method": true, "net_moment_μB_per_formula_unit": 0.0, "site_moments_μB": {"Rh": [0.36, -0.36], "O1": [0.1, -0.1, 0.04, -0.04], "O2": [0.12, -0.12, 0.09, -0.09]}, "list_of_orders": [{"order": "the ground state's order (spins opposed in none of the Rh–Rh pairs at 3.08 Å, half at 3.51 Å, all at 4.48 Å and none at 6.09 Å)", "energy_meV_per_magnetic_atom": -7.0}, {"order": "spins opposed in none of the Rh–Rh pairs at 3.08 Å, all at 3.51 Å, none at 4.48 Å and none at 6.09 Å", "energy_meV_per_magnetic_atom": -6.8}, {"order": "spins opposed in all of the Rh–Rh pairs at 3.08 Å, half at 3.51 Å, all at 4.48 Å and none at 6.09 Å", "energy_meV_per_magnetic_atom": -6.1}, {"order": "spins opposed in none of the Rh–Rh pairs at 3.08 Å, half at 3.51 Å, all at 4.48 Å and all at 6.09 Å", "energy_meV_per_magnetic_atom": -1.9}, {"order": "parallel spins (0.2 μB on Rh)", "energy_meV_per_magnetic_atom": 0}]}, "ground_state": {"method": "r²SCAN", "program": "dft", "energy_above_hull_meV_per_atom": 54}, "notes_on_the_results": {"notes": ["By their coarse meshes of k-points, the list's energies can be several meV off.", "Spins are parallel out to 3.08 Å, and opposed in half of the Rh–Rh pairs at 3.51 Å and in all at 4.48 Å. The spins form alternating (110) layers, 3.2 Å apart.", "This is the lowest state found from 14 collinear starts. The list's distances and energies, per Rh, are from rougher runs with fewer k-points, on the structure relaxed from parallel spins. With the two compared states relaxed and with the full k-points, this state lies 7.8 meV per Rh below parallel spins. The list leaves out further states, from −1.4 up.", "The ground state leaves out spin–orbit coupling, which is strong on Rh, and can change or remove the moments, and with them the order and any gap."]}}